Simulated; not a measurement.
{"formula": "Cd2ZnO3", "space_group": "Imm2", "property": "point defect", "of": {"defect": "Dy on Cd's site"}, "method": {"name": "r²SCAN supercell at one k-point, searched from several starting structures in PBEsol, corrected for its size, and set against HSE06's band edges, with the 4f electrons of Dy held in the core, as many as Dy³⁺ has", "program": "VASP 6.6.1, with our DFT code for the band edges and the permittivity, and pydefect 0.10.1 for the correction", "known_error": "This sort of defect wasn't checked systematically, but donors' levels deeper than 0.1 eV were 0.4 eV from measured ones on average, and anion vacancies' 0.6 eV; any level at which the 4f shell of Dy gains or loses an electron is missing, and so is any charge that needs one; formation energies were 0.5 eV off for Schottky and Frenkel pairs, nearly all in halides, and a like calculation of neutral oxygen vacancies was 0.8 eV off."}, "notes": ["The remaining notes are on the crystal's structure and ground state.", "The gap of an oxide of Zn, Cd, In or tetravalent Sn in r²SCAN is often half the real one."], "caution": "Some of these results are doubtful; see the notes after them.", "structure": {"cell": {"a": 3.42, "b": 10.414, "c": 4.924}, "sites": [["Cd", "4d", 0, 0.3369, 0], ["Zn", "2a", 0, 0, 0.0044], ["O", "2b", 0, 0.5, 0.7157], ["O", "4d", 0, 0.1548, 0.7773]], "relaxed_in": "r²SCAN", "starting_structure": "a calculated one from the Alexandria database"}, "values": {"host_band_gap_eV": 1.26, "stable_charges": [1, 0], "further_charges_may_be_stable": true, "transition_levels": [{"charges": "+1/0", "above_valence_band_eV": 1.25, "below_conduction_band_eV": 0.01, "kind": "shallow donor"}], "formation_energy_with_fermi_level_at_valence_band_top_eV": {"+1": -1.59, "0": -0.34}, "formation_energy_with_fermi_level_in_mid_gap_eV": -0.96, "growth_for_these_energies": {"favours_the_defect": "most", "chemical_potentials_from_elements_at_0_K_eV": {"Dy": -6.01, "Cd": 0.0}, "in_equilibrium_with": ["the phases into which the crystal would decompose, in its place", "elemental Cd", "solid CdO from the Materials Project", "solid Dy₂O₃ from the Materials Project"]}}, "ground_state": {"method": "r²SCAN", "program": "our DFT code", "energy_above_hull_meV_per_atom": 77, "magnetic_order": "none"}, "notes_on_the_results": {"notes": ["Its formation energy is below zero at every Fermi level, so either the crystal takes up this defect in bulk, or a competing phase that would limit it isn't listed.", "Charges from +1 to −1 were calculated, in a supercell of 54 atoms whose images lie 10.3 Å apart. There, at one mean-value k-point, away from Γ, VASP relaxed ten defect structures with PBEsol, and then, with r²SCAN, the best at each charge that the defect held. A relaxation stops, often at its first step in the second functional, once it is predicted to gain under 4 meV more in the first or 8 meV in the second, and that gain is counted. One that runs out of steps may have up to 50 meV left. The size correction (after Kumagai and Oba) uses a static permittivity of 11.1 to 11.8 by axis, from our DFT code's perturbation theory with r²SCAN. That functional gives this crystal a direct gap of only 0.23 eV, so the permittivity is a rough one, from a coarse k-mesh that avoids the points of high symmetry.", "Aligned by the mean electrostatic potential, HSE06's valence-band top lies 0.74 eV below r²SCAN's, and its conduction-band bottom 0.31 eV above r²SCAN's, whose gap is 0.22 eV with the supercell's settings. Unless it is said below, a deep level stays put while those edges move, so its depth changes by that edge's shift.", "The level (+1/0) is shallow: no deeper state of its electron was found by a search that began in PBEsol, and a hydrogen-like model with a calculated band mass of 0.1 free-electron masses binds it by roughly 0.011 eV.", "At a charge of +1, it has 4 O at 2.13 to 2.16 Å, where Cd had 4 O at 2.19 Å.", "These energies put the crystal 77 meV per atom above its competing phases of other formulas, so it is taken as level with them, which narrows the chemical potentials' range or fixes them.", "The 4f electrons of Dy are held in the core, so any band edge, level or trapping that they would bring is left out. At a charge of −1 the extra electrons spread widely from each of the search's usual starting structures that settled in PBEsol, whose conduction band lies too low. So four distorted starting structures were relaxed again at a k-point where that band lies 0.87 eV higher. None gave a settled structure with those electrons localised in the gap. A DX centre isn't ruled out.", "O₂ is taken as no richer than at 1000 K and 1 bar, and all else is at 0 K. No growth is in equilibrium with so unstable a crystal. Its own atoms' chemical potentials are on average 0.08 eV higher than those that are used, and one element's may be many times that, which would shift the formation energies, but not the levels.", "With so narrow a gap in r²SCAN the bands are far from parabolic, so the band mass is rough, and so is a shallow level's depth. Only the nearest neighbours are listed, so longer bonds may be left out."]}, "run_times": {"this_property": ["Our DFT code, r²SCAN single point (6 atoms, 120 k-points): 5 s on 4 vCPUs (Intel Xeon 6975P-C).", "Our DFT code, HSE06 single point (6 atoms, 243 k-points): 35 s on 16 vCPUs (AMD EPYC).", "Our DFT code, r²SCAN single point with band energies (6 atoms, 243 k-points, bands at 4 k-points): 11 s on 4 vCPUs (Intel Xeon 6975P-C).", "Our DFT code, r²SCAN DFPT permittivity and Born charges with their ground state (6 atoms, 135 k-points): 6.2 min on 4 vCPUs (AMD EPYC 7R32).", "Our DFT code, r²SCAN DFPT Γ-point phonons with their ground state (6 atoms, 135 k-points): 12 min on 4 vCPUs (Intel Xeon 6975P-C).", "pydefect, finite-size charge corrections, 9 runs: 2 to 3 s each on 4 vCPUs (AMD EPYC), summing to 23 s.", "Its runs, timed or not, include those on the perfect crystal, and any on an element, but not those behind its hull of competing phases."]}}